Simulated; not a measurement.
{"formula": "AgGaGeO4", "space_group": "I-4", "property": "elastic stiffness", "method": {"name": "r²SCAN, from the stresses under strains of about 1% with the atoms relaxed, at 0 K", "program": "dft", "known_error": "In our tests of r²SCAN on semiconductors and insulators without moments, the bulk modulus was typically 6% from the measured one (167 crystals), and the shear modulus 4%, mostly too high (57)."}, "notes": ["The constants are the independent ones, in Voigt's notation, with x along a and y in the plane of a and b.", "The first three moduli are a polycrystal's, as Hill's means of Reuss's and Voigt's bounds, and they give the sound speeds and the Debye temperature. The hydrostatic bulk modulus is a single crystal's, in the limit of zero pressure. The minimum conductivity is Cahill's estimate of what vibrations alone would carry in the same solid fully disordered, at high temperature, and isn't the crystal's.", "An elastically stable crystal can still have unstable vibrations.", "The remaining notes are on the crystal's structure and ground state.", "r²SCAN puts Cu's and Ag's filled d levels too high, so such a compound's gap is typically 0.8 to 1.5 eV too narrow, and can close."], "structure": {"cell": {"a": 5.148, "c": 7.786}, "sites": [["Ag", "2a", 0, 0, 0], ["Ga", "2b", 0, 0, 0.5], ["Ge", "2c", 0, 0.5, 0.25], ["O", "8g", 0.1525, 0.2603, 0.3738]], "relaxed_in": "r²SCAN", "starting_structure": "a calculated one from the Alexandria database"}, "values": {"bulk_modulus_GPa": 75.5, "shear_modulus_GPa": 22.0, "young_modulus_GPa": 60.3, "poisson_ratio": 0.37, "elastically_stable": true, "elastic_constants_GPa": {"C11": 111, "C12": 60.3, "C13": 65.4, "C33": 82.8, "C44": 25.5, "C66": 26.7, "C16": 1.6}, "density_g_per_cm3": 5.06, "hydrostatic_bulk_modulus_GPa": 74.8, "bulk_modulus_bounds_GPa": [74.8, 76.2], "shear_modulus_bounds_GPa": [21.0, 23.1], "universal_anisotropy_index": 0.5, "bulk_over_shear_modulus": 3.42, "young_moduli_along_x_y_z_GPa": [57.4, 57.4, 32.7], "linear_compressibilities_along_x_y_z_per_TPa": [3.11, 3.11, 7.16], "longitudinal_sound_speed_km_per_s": 4.55, "transverse_sound_speed_km_per_s": 2.09, "mean_sound_speed_km_per_s": 2.35, "debye_temperature_K": 286, "minimum_lattice_thermal_conductivity_W_per_m_K": 0.81}, "ground_state": {"method": "r²SCAN", "program": "dft", "energy_above_hull_meV_per_atom": 67, "magnetic_order": "none"}, "run_times": {"this_property": ["r²SCAN relaxation in a fixed cell for the elastic constants, 4 runs (7 atoms, 6×6×6 k-mesh, 5 steps): 16 to 26 s each on 16 vCPUs, summing to 81 s.", "r²SCAN relaxation in a fixed cell for the elastic constants (7 atoms, 6×6×6 k-mesh, 2 steps): 11 s on 4 vCPUs (AMD EPYC).", "Together these used 22 vCPU-minutes."]}}